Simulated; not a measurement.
{"material": "amorphous Al₆₁Ba₃₉ oxynitride with 17% N", "family": "amorphous high-κ oxides", "design": {"base": "Al", "second": "Ba", "second_percent": 39, "third": null, "third_percent": 0, "fourth": null, "fourth_percent": 0, "nitrogen": 17}, "nominal_atomic_percent": {"Al": 27.69, "Ba": 17.71, "N": 9.28, "O": 45.32}, "method": "One cell of this glass, which learned potentials quenched from the melt and DFT then relaxed. One cell's values scatter about the glass's. Springs kept the hot anions from pairing. So fast a quench leaves more disorder than a real glass has, and the composition may really crystallise or unmix. VASP then calculated the cells in r²SCAN+rVV10 at one k-point, without spin. A cell counts as relaxed if no force is over 0.15 eV/Å. A learned potential proposes how the ions follow a strain or a field, and directions in which it slides are pinned. That can leave one cell's modulus a fifth too high. The moduli are Voigt's averages, an upper bound. Neighbours are counted within 1.32 times the cation's usual distance to its three nearest anions, and their means are over the cations. The mean bond length averages each kind of bond's median. The formation energy is from the elements' crystals and molecules, whose runs had their own cutoff and k-meshes, with no correction. The electrons' responses are plain r²SCAN's. The spectrum is of independent electrons on a finer mesh, with the empty bands raised by HSE06's shift. Tauc's line is fitted where α is 30,000 to 200,000 per cm, and no gap is given where it ends well below the cells' lowest transitions. The index is at 633 nm, from ε∞ in a finite field, with that spectrum's dispersion.", "check_against_measurements": {"summary": "Against measurements on dense films and bulk glasses of oxides and oxynitrides, this method's mean error, and its root-mean-square error in a change, were: density 1% low and 5% (45 cases); Young's modulus 18% low and 21% (29 cases); index 1% high and 3% (34 cases); dielectric constant κ 3% low and 37% (76 cases); Tauc gap 13% low and 23% (31 cases, and 1 with no value). Over amorphous materials of all sorts, they were 1% high and 2% for 50 bond lengths, and 1% high and 13% for 53 coordination numbers. No formation energy or thermal conductivity was compared.", "properties": {"density": {"bar": "met", "least_change_taken_as_resolved": "12%"}, "Young's modulus": {"bar": "missed, with an error in a change of 21% (23% among films), against a bar of 11% and 64% for predicting no change", "least_change_taken_as_resolved": "26%"}, "refractive index": {"bar": "missed, with an error in a change of 4.1% among films, against a bar of 3.5% and 19% for predicting no change", "least_change_taken_as_resolved": "7%"}, "dielectric constant κ": {"bar": "missed, with an error in a change of 37% (45% among films), against a bar of 15% and 90% for predicting no change", "least_change_taken_as_resolved": "57%"}, "Tauc gap": {"bar": "missed, with an error in a change of 23%, against a bar of 9% and 39% for predicting no change", "least_change_taken_as_resolved": "26%"}, "mean bond length": {"bar": "missed, with an error in a change of 2.7% among films, against a bar of 2% and 22% for predicting no change", "least_change_taken_as_resolved": "4%"}, "mean coordination number": {"bar": "missed, with an error in a change of 13% (15% among films), against a bar of 10% and 69% for predicting no change", "least_change_taken_as_resolved": "17%"}}}, "atoms_in_the_cell": {"Al": 27, "Ba": 18, "N": 9, "O": 45}, "density_g_per_cm3": 4.382, "youngs_modulus_gpa": 81.125, "mean_coordination": 5.422, "mean_bond_length_angstrom": 2.369, "formation_energy_ev_per_atom": -2.866, "static_dielectric_constant": 13.501, "refractive_index": 1.835, "tauc_gap_ev": 4.195, "bulk_modulus_gpa": 69.849, "shear_modulus_gpa": 31.048, "electronic_dielectric_constant": 3.269, "hse06_gap_between_levels_at_gamma_ev": 3.24, "failures": [], "structure_from_the_learned_potential": {"cubic_cell_side_angstrom": 11.57, "positions_angstrom": {"Al": [[11.344, 6.234, 5.805], [1.976, 2.308, 2.456], [7.931, 6.69, 11.1], [6.317, 3.448, 5.604], [2.941, 7.189, 10.658], [7.603, 9.481, 9.966], [10.86, 2.166, 0.806], [10.031, 4.546, 9.98], [5.058, 0.709, 10.398], [1.432, 5.218, 8.491], [0.565, 9.344, 5.762], [5.787, 5.953, 5.489], [5.303, 7.336, 11.564], [7.401, 0.258, 5.177], [1.464, 0.769, 5.314], [4.655, 1.681, 1.178], [0.583, 8.42, 0.893], [4.473, 1.333, 4.059], [8.921, 5.037, 4.877], [11.327, 3.543, 3.891], [4.736, 9.811, 9.456], [7.358, 7.904, 1.603], [9.651, 6.973, 2.257], [10.442, 10.983, 10.811], [9.123, 10.623, 7.696], [11.442, 11.444, 7.87], [6.557, 9.043, 7.186]], "Ba": [[3.581, 7.402, 7.172], [10.972, 8.076, 9.233], [0.961, 4.968, 0.563], [8.3, 1.567, 9.733], [2.545, 10.862, 0.331], [7.628, 5.791, 8.002], [5.094, 0.588, 7.221], [4.861, 4.901, 2.389], [8.858, 8.506, 5.128], [1.901, 6.876, 3.544], [3.54, 9.962, 3.923], [2.945, 3.935, 5.65], [4.735, 4.199, 9.607], [10.607, 2.998, 6.995], [8.268, 3.658, 2.203], [10.743, 10.879, 2.752], [7.4, 11.265, 1.651], [1.82, 1.861, 9.657]], "N": [[7.133, 4.903, 4.664], [3.469, 1.235, 2.517], [9.175, 10.329, 9.588], [7.581, 10.496, 6.597], [4.225, 8.461, 10.51], [5.463, 4.64, 6.851], [7.393, 8.439, 11.449], [9.847, 0.681, 0.5], [10.906, 9.835, 7.095]], "O": [[5.208, 0.123, 0.512], [9.077, 3.777, 8.768], [0.118, 4.874, 9.559], [7.432, 8.367, 8.559], [0.932, 2.104, 4.131], [3.761, 11.334, 9.573], [9.68, 5.846, 6.297], [8.707, 8.5, 2.572], [0.831, 10.819, 4.71], [6.349, 6.01, 10.742], [2.695, 6.134, 9.278], [3.223, 0.842, 5.289], [6.253, 10.685, 9.852], [3.778, 6.176, 0.287], [5.682, 7.519, 1.793], [3.895, 2.079, 11.176], [4.928, 9.521, 7.702], [2.284, 4.045, 2.566], [2.246, 8.803, 5.698], [9.298, 6.149, 10.196], [2.173, 3.717, 8.049], [8.306, 6.301, 1.259], [11.414, 7.843, 5.026], [6.367, 7.586, 6.115], [5.735, 0.087, 4.344], [10.238, 3.463, 11.326], [0.973, 0.959, 7.005], [1.065, 1.84, 0.94], [8.57, 11.44, 3.935], [5.837, 1.845, 9.333], [4.213, 6.24, 4.679], [0.866, 6.242, 7.183], [11.251, 7.113, 1.64], [4.992, 2.92, 4.518], [10.879, 3.278, 2.233], [11.206, 9.711, 0.235], [9.85, 0.705, 7.71], [0.237, 11.416, 9.632], [1.73, 9.067, 2.055], [0.468, 4.926, 4.78], [6.081, 2.606, 1.566], [7.151, 1.891, 5.936], [9.637, 5.991, 3.627], [1.317, 7.631, 11.099], [9.734, 3.461, 4.668]]}}, "structure_relaxed_by_dft": {"cubic_cell_side_angstrom": 11.531, "positions_angstrom": {"Al": [[11.305, 6.219, 5.809], [1.959, 2.316, 2.445], [7.918, 6.641, 11.06], [6.297, 3.459, 5.565], [2.939, 7.149, 10.642], [7.551, 9.448, 9.919], [10.805, 2.167, 0.811], [9.966, 4.496, 9.943], [5.012, 0.689, 10.353], [1.419, 5.145, 8.46], [0.58, 9.296, 5.771], [5.773, 5.967, 5.431], [5.325, 7.343, 11.51], [7.389, 0.276, 5.16], [1.479, 0.763, 5.305], [4.625, 1.667, 1.16], [0.591, 8.397, 0.908], [4.461, 1.323, 4.028], [8.893, 5.03, 4.86], [11.297, 3.532, 3.892], [4.689, 9.783, 9.376], [7.354, 7.897, 1.592], [9.644, 6.959, 2.251], [10.4, 10.946, 10.792], [9.086, 10.589, 7.683], [11.402, 11.398, 7.856], [6.528, 9.038, 7.132]], "Ba": [[3.59, 7.321, 7.216], [10.935, 8.068, 9.22], [0.959, 4.939, 0.528], [8.236, 1.552, 9.74], [2.471, 10.878, 0.351], [7.59, 5.787, 7.96], [5.077, 0.623, 7.184], [4.869, 4.895, 2.357], [8.832, 8.503, 5.094], [1.905, 6.832, 3.527], [3.597, 9.84, 3.99], [2.954, 3.933, 5.588], [4.734, 4.18, 9.556], [10.564, 2.978, 6.988], [8.254, 3.644, 2.187], [10.737, 10.876, 2.767], [7.37, 11.265, 1.656], [1.798, 1.869, 9.601]], "N": [[7.108, 4.904, 4.623], [3.442, 1.237, 2.501], [9.128, 10.298, 9.582], [7.558, 10.487, 6.568], [4.233, 8.379, 10.378], [5.429, 4.662, 6.797], [7.323, 8.377, 11.38], [9.803, 0.678, 0.517], [10.849, 9.795, 7.078]], "O": [[5.153, 0.094, 0.505], [8.978, 3.753, 8.738], [0.115, 4.654, 9.489], [7.4, 8.356, 8.502], [0.934, 2.09, 4.121], [3.707, 11.288, 9.524], [9.64, 5.828, 6.29], [8.72, 8.508, 2.532], [0.879, 10.758, 4.718], [6.34, 5.947, 10.725], [2.643, 6.024, 9.33], [3.231, 0.86, 5.279], [6.204, 10.657, 9.794], [3.783, 6.19, 0.334], [5.674, 7.553, 1.807], [3.856, 2.073, 11.132], [4.896, 9.51, 7.623], [2.268, 4.053, 2.551], [2.251, 8.73, 5.754], [9.303, 6.127, 10.156], [2.215, 3.686, 7.966], [8.296, 6.293, 1.261], [11.381, 7.816, 5.019], [6.353, 7.592, 6.053], [5.732, 0.081, 4.305], [10.117, 3.467, 11.332], [0.962, 0.957, 6.986], [1.05, 1.849, 0.924], [8.559, 11.417, 3.92], [5.789, 1.841, 9.297], [4.206, 6.25, 4.625], [0.842, 6.229, 7.209], [11.248, 7.063, 1.636], [4.997, 2.912, 4.464], [10.859, 3.272, 2.236], [11.158, 9.676, 0.255], [9.813, 0.707, 7.722], [0.234, 11.364, 9.619], [1.733, 9.053, 2.073], [0.469, 4.901, 4.805], [6.082, 2.556, 1.524], [7.126, 1.906, 5.9], [9.614, 6.002, 3.634], [1.321, 7.627, 11.062], [9.698, 3.454, 4.652]]}}, "run_times": ["melt and quench on the learned potential PET-MAD-S 1.6 (with VASP's single points, to correct its pressure), 6 runs (97 to 99 atoms): 3,490 to 7,146 s each on 4 vCPUs (AMD EPYC, Intel Xeon).", "r²SCAN+rVV10 relaxation in VASP, 6 runs (97 to 99 atoms): 329 to 2,813 s each on 16 vCPUs (AMD EPYC, Intel Xeon).", "r²SCAN response to a field in VASP, 4 runs (97 to 99 atoms): 958 to 1,613 s each on 16 vCPUs (AMD EPYC, Intel Xeon).", "r²SCAN+rVV10 force constants in VASP, 4 runs (97 to 99 atoms): 617 to 825 s each on 16 vCPUs (AMD EPYC).", "r²SCAN+rVV10 elastic constants in VASP, 6 runs (97 to 99 atoms): 789 to 2,409 s each on 16 vCPUs (AMD EPYC, Intel Xeon).", "HSE06 levels in VASP, 4 runs (97 to 99 atoms): 201 to 242 s each on 16 vCPUs (AMD EPYC).", "r²SCAN optical spectrum in VASP, 4 runs (97 to 99 atoms): 497 to 1,144 s each on 16 vCPUs (AMD EPYC, Intel Xeon)."]}